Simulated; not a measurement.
{"formula": "Bi2MoO6", "space_group": "P2_1/c", "property": "the electronic and static permittivities, Born charges and optical vibrations at Γ", "method": {"name": "the dielectric response, starting from the crystal as relaxed in r²SCAN+rVV10", "program": "our DFT code", "run_in": "r²SCAN+rVV10", "as_run": ["Our DFT code calculated the response to a field by perturbation theory in r²SCAN, and the vibrations at Γ from displacements in r²SCAN+rVV10, for the relaxed crystal."], "by_quantity": ["birefringence: r²SCAN, of the electrons alone, at long wavelengths; in size", "electronic permittivity: r²SCAN", "refractive index: r²SCAN, of the electrons alone, at long wavelengths"], "in_general": "Perturbation theory gives the electronic permittivity and, except in most magnets, the Born charges. Where it can't take the ground state's functional, another stands in. Harmonic vibrations give the ions' part. Against measurements, r²SCAN's electronic permittivity was typically 5% off (HSE06's 2%), at worst 31% high or 66% low, and the top frequency 3%. Across 120 crystals, r²SCAN's static permittivity was typically 4% off below 20, and 21% above. Our DFT code gives the electrons' response and force constants. A repeat uses VASP. Our own scripts take slopes where runs give only forces or Berry phases, impose symmetry and sum rules, find the modes, and apply Gonze and Lee's formulas."}, "notes": ["Our DFT code calculated the response to a field by perturbation theory in r²SCAN, and the vibrations at Γ from displacements in r²SCAN+rVV10, for the relaxed crystal."], "values": {"electronic_permittivity": "5.22 (in r²SCAN)", "static_permittivity": 28.1, "refractive_index": "2.286 (in r²SCAN)", "birefringence": "0.031 (in r²SCAN)", "lowest_optical_vibration_at_Γ_in_cm⁻¹": 24, "highest_vibration_at_Γ_without_the_longitudinal_shift_in_cm⁻¹": 922, "highest_vibration_at_Γ_with_the_longitudinal_shift_in_cm⁻¹": 922}, "structure": {"cell": {"a": 17.162, "b": 22.404, "c": 5.554, "beta": 90.45}, "sites": [["Bi", "4e", 0.0728, 0.1923, 0.0185], ["Bi", "4e", 0.0891, 0.6907, 0.0619], ["Bi", "4e", 0.0908, 0.5686, 0.4941], ["Bi", "4e", 0.2425, 0.5691, 0.9971], ["Bi", "4e", 0.2425, 0.195, 0.4986], ["Bi", "4e", 0.2434, 0.6886, 0.5548], ["Bi", "4e", 0.4072, 0.6941, 0.9887], ["Bi", "4e", 0.4129, 0.0647, 0.5008], ["Mo", "4e", 0.0848, 0.0672, 0.5014], ["Mo", "4e", 0.2659, 0.0624, 0.0008], ["Mo", "4e", 0.4158, 0.1826, 0.0107], ["Mo", "4e", 0.4198, 0.5564, 0.5083], ["O", "4e", 0.0148, 0.0943, 0.706], ["O", "4e", 0.0135, 0.2494, 0.2743], ["O", "4e", 0.0345, 0.0385, 0.2529], ["O", "4e", 0.0425, 0.6536, 0.4045], ["O", "4e", 0.139, 0.0081, 0.6298], ["O", "4e", 0.1388, 0.1323, 0.404], ["O", "4e", 0.1647, 0.6148, 0.7497], ["O", "4e", 0.1676, 0.7493, 0.2568], ["O", "4e", 0.1748, 0.6162, 0.2523], ["O", "4e", 0.1797, 0.2488, 0.7495], ["O", "4e", 0.2037, 0.01, 0.1296], ["O", "4e", 0.2073, 0.1165, 0.8667], ["O", "4e", 0.3007, 0.6504, 0.8997], ["O", "4e", 0.315, 0.1008, 0.2505], ["O", "4e", 0.3198, 0.0255, 0.7618], ["O", "4e", 0.3404, 0.2281, 0.1279], ["O", "4e", 0.3488, 0.7434, 0.2574], ["O", "4e", 0.3535, 0.6046, 0.3675], ["O", "4e", 0.3667, 0.5099, 0.7148], ["O", "4e", 0.3705, 0.1389, 0.7756], ["O", "4e", 0.4615, 0.1428, 0.2529], ["O", "4e", 0.4742, 0.5205, 0.271], ["O", "4e", 0.4792, 0.6011, 0.6953], ["O", "4e", 0.4872, 0.2273, 0.8796]], "relaxed_in": "r²SCAN+rVV10", "starting_structure": "a measured one from the Crystallography Open Database"}, "notes_on_the_results": {"notes": ["Electronic permittivity ε∞, with the ions held: 5.18 along b, and from 5.18 to 5.32 in the plane of a and c, with a mean of 5.22. Well below the gap and above the vibrations, the mean gives a refractive index of 2.286, and the birefringence is 0.031.", "Born charges in e, as means over directions, with their range over an element's sites: Bi +4.21 to +5.71, Mo +4.92 to +5.34, O −2.79 to −1.93.", "Static permittivity, with the ions free and the cell held: 24.2 along b, and from 26.1 to 34.1 in the plane of a and c, with a mean of 28.1. Of the 22.9 that the ions add to the mean, 3.03 comes from the vibration at 82 cm⁻¹ (kinetic energy 35% O, 33% Bi and 32% Mo). The lowest vibration that adds 0.1 or more is at 35 cm⁻¹ (60% Bi, 21% Mo and 18% O), and adds 0.20. The polar vibrations' mean frequency, weighted by what each adds and taken over inverse squares, is 77 cm⁻¹.", "Optical vibrations at Γ, without the longitudinal shift, run from 24 to 922 cm⁻¹, and number 429. The lowest one's kinetic energy is 74% Bi, 14% O and 13% Mo, and the highest one's 94% O. With the field that a long polar wave brings, the highest frequency in any direction is 922 cm⁻¹."]}, "run_times": {"this_calculation": ["Our DFT code, r²SCAN+rVV10 finite-difference Γ-point phonons with their ground state (144 atoms, 8 k-points): 5.1 h on 16 vCPUs (AMD EPYC).", "Our DFT code, r²SCAN DFPT permittivity and Born charges with their ground state (144 atoms, 8 k-points, further k-points of its own for the field's response): 27 min on 16 vCPUs (AMD EPYC).", "Together these used 88 vCPU-hours."]}}